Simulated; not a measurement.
{"formula": "Mg2CdPuO6", "space_group": "R3", "property": "magnetic ground state among collinear orders", "method": {"name": "r²SCAN", "program": "dft", "known_error": "On compounds of Ce, Yb and the actinides in our tests, it told rightly whether a magnet has a net moment or is an antiferromagnet in 29 of 41, and gave moments to 30 of 43 that have no magnetic order."}, "notes": ["The moments are spins alone, and a site's is that within a sphere whose radius is about 0.4 of its atom's shortest bond.", "A label such as O1 counts that element's sites, in the structure's order.", "The values with spin–orbit coupling rest on a further run, with no atom moved and the spins started along c. All the others leave it out. A small change in an actinide's spin doesn't show that the coupling matters little.", "A partly filled 5f shell has several states in r²SCAN, and a calculation can end in one that is up to 0.1 eV per atom above the lowest, with another gap and another ranking of the magnetic orders.", "The moments on plutonium are the spins alone, without the orbital moment, which opposes the spin and is usually as large or larger. The real moments on plutonium, and their order, may be quite different, or they may vanish.", "r²SCAN puts the filled 5f levels of plutonium too high and the empty ones too low, so the real gap may be much wider than r²SCAN's, as it was by 1.5 to 2 eV in our tests of three dioxides."], "caution": "Some of these results are doubtful; see the notes after them.", "structure": {"cell": {"a": 5.387, "c": 14.547}, "sites": [["Mg", "3a", 0, 0, 0], ["Mg", "3a", 0, 0, 0.4866], ["Cd", "3a", 0, 0, 0.2077], ["Pu", "3a", 0, 0, 0.6928], ["O", "9b", 0.0162, 0.3496, 0.7598], ["O", "9b", 0.0285, 0.6343, 0.2667]], "relaxed_in": "r²SCAN", "starting_structure": "a calculated one from the Alexandria database"}, "values": {"magnetic_order": "ferromagnetic", "kind_of_order_is_decided_in_this_method": true, "net_moment_μB_per_formula_unit": 2.0, "magnetisation_T": 0.19, "site_moments_μB": {"Pu": 2.1, "O1": -0.07, "O2": -0.08}, "with_spin_orbit": {"sizes_of_spin_moments_μB": {"Pu": 0.0}, "net_spin_moment_μB_per_formula_unit": 0.0}, "without_it_on_the_same_k_points": {"sizes_of_spin_moments_μB": {"Pu": 2.1}, "net_spin_moment_μB_per_formula_unit": 2.0}, "list_of_orders": [{"order": "parallel spins", "energy_meV_per_magnetic_atom": 0}, {"order": "spins opposed in none of the Pu–Pu pairs at 5.39 Å and all at 5.76 Å", "energy_meV_per_magnetic_atom": 1.8}, {"order": "spins opposed in 2/3 of the Pu–Pu pairs at 5.39 Å and 1/3 at 5.76 Å", "energy_meV_per_magnetic_atom": 2.1}, {"order": "spins opposed in 2/3 of the Pu–Pu pairs at 5.39 Å and 2/3 at 5.76 Å", "energy_meV_per_magnetic_atom": 2.7}]}, "ground_state": {"method": "r²SCAN", "program": "dft", "energy_above_hull_meV_per_atom": 50}, "notes_on_the_results": {"notes": ["By their coarse meshes of k-points, the list's energies can be several meV off.", "This is the lowest state found from five collinear starts. The list's distances and energies, per Pu, are from rougher runs with fewer k-points, on the structure relaxed from parallel spins. With the full k-points, and relaxed only where that promised a gain, the best other state lies 1.8 meV per Pu higher. The list leaves out the state without moments, which lies at +482.", "In a run with spin–orbit coupling, the spin density nearly cancels within each atom and over the cell, but it doesn't vanish. The magnetic orders were compared without the coupling, which can change which is lowest.", "A run with spin–orbit coupling can settle in several states, so it was started both afresh and from the saved density of a run without the coupling. A further start, from very small moments on Pu, ended 38 meV per Pu atom below the lower of those, which had a gap of 0.55 eV. So that further start gives the values with the coupling. In the state that is given, Pu's spin density nearly cancels within the atom, so its moment may exist only without the coupling. These starts can't rule out a still lower state. Each run that read the density was on the DFT code, and its time includes a repeat of the run that saved it."]}}